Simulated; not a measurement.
{"formula": "KNaPu2Br8", "space_group": "P2/m", "property": "effective masses", "method": {"name": "r²SCAN+rVV10 without spin–orbit coupling or phonons, as the bare bands' conductivity masses, averaged over each edge's carriers at 300 K", "program": "The DFT code and BoltzTraP2 26.3.1"}, "notes": ["A carrier's mass is the harmonic mean over directions.", "The distance to the next band is the least at one k-point, among the states within 0.1 eV of the edge.", "The moments are held in their order, which a real crystal may have lost at 300 K. Another order, even of nearly the same energy, can halve or double a heavy mass.", "Values are capped at 50 mₑ. A heavier mass is only rough, and the interpolation's noise can make it far too light.", "In reality an actinide's 5f bands are much changed by spin–orbit coupling and by correlation, which are left out, so the figures for any edge that is made of them are only a rough guide.", "The remaining notes are on the crystal's structure and ground state.", "A partly filled 5f shell has several states in r²SCAN, and a calculation can end in one that is up to 0.1 eV per atom above the lowest, with another gap and another ranking of the magnetic orders.", "r²SCAN puts the filled 5f levels of plutonium too high and the empty ones too low, so the real gap may be much wider than r²SCAN's, as it was by 1.5 to 2 eV in our tests of three dioxides.", "With spin–orbit coupling a gap in r²SCAN+rVV10 is usually too narrow, so it needn't be nearer the real one than the gap without.", "r²SCAN+rVV10 can choose the wrong magnetic order, or give one to a crystal that really has none."], "caution": "Some of these results are doubtful; see the notes after them.", "structure": {"cell": {"a": 6.703, "b": 8.925, "c": 7.022, "beta": 92.59}, "sites": [["K", "1a", 0, 0, 0], ["Na", "1b", 0, 0.5, 0], ["Pu", "2l", 0.5, 0.2551, 0.5], ["Br", "2m", 0.2676, 0, 0.63], ["Br", "2n", 0.2616, 0.5, 0.6462], ["Br", "4o", 0.2597, 0.2684, 0.162]], "relaxed_in": "r²SCAN+rVV10", "starting_structure": "a calculated one from the Alexandria database"}, "values": {"electron_mass_mₑ": "over 50", "electron_masses_by_direction_mₑ": {"along b": "over 50", "at 18° from [10−1]": "over 50", "at 21° from [101]": "over 50"}, "electron_density_of_states_mass_mₑ": 21, "effective_density_of_conduction_states_at_300_K_per_cm3": 2.4e+21, "distance_to_the_next_conduction_band_of_its_spin_eV": 0.0, "hole_mass_mₑ": "over 50", "hole_masses_by_direction_mₑ": {"along c": "over 50", "normal to the bc plane": "over 50", "along b": "over 50"}, "hole_density_of_states_mass_mₑ": 30, "effective_density_of_valence_states_at_300_K_per_cm3": 4.2e+21, "distance_to_the_next_valence_band_of_its_spin_eV": 0.0}, "ground_state": {"method": "r²SCAN+rVV10", "program": "dft", "energy_above_hull_meV_per_atom": 66, "magnetic_order": "antiferromagnetic"}, "notes_on_the_results": {"notes": ["Electrons: 55 mₑ along b, 340 at 18° from [10−1] and 620 at 21° from [101], with a harmonic mean of 130. Their density-of-states mass, with all bands and valleys, is 21.0 mₑ. At the edge's own wavevector, the next band of its spin lies 0.01 eV higher. Among the states within 0.1 eV of the edge, that vertical distance falls to zero.", "Holes: 1400 mₑ along c, 3600 normal to the bc plane and 6200 along b, with a harmonic mean of 2500. Their density-of-states mass, with all bands and valleys, is 30.2 mₑ. Two bands of one spin meet at the edge, to within 5 meV.", "The gap of these bands, 1.07 eV, is well under HSE06's, 3.44, so their edges may be other states than the real ones, or have other shapes.", "The magnetic cell is twice as large as the crystal's primitive cell. That folds the bands, so the next band can be the same one, brought from another wavevector.", "The interpolation failed our checks on a uniform k-mesh of 72 points, so these masses are from one of 180, with any finer points near the band edges.", "The remaining notes are on the crystal's structure and ground state.", "The ground state's moments on plutonium are the spins alone, without the orbital moments that spin–orbit coupling brings. The real moments on plutonium, and their order, may be quite different, or they may vanish."], "on_the_method": {"known_error": "We have no test on magnets or on bands as narrow as its electrons' and holes', whose masses depend strongly on the functional, and whose real carriers often hop as small polarons."}}, "run_times": {"this_property": ["r²SCAN+rVV10 single point with band energies, 10 runs (24 atoms, 48 k-points, spin-polarised): from 68 s (bands at 1 k-point) to 10 min (bands at 320 k-points) on 16 vCPUs (Intel Xeon), summing to 43 min.", "BoltzTraP2, band interpolation and Boltzmann transport, 2 runs (24 atoms, 24 bands): 4 s (25 irreducible k-points) and 4 s (57 irreducible k-points) on 4 vCPUs (AMD EPYC).", "Together these used 12 vCPU-hours."]}}